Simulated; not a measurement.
{"material": "amorphous SiO₂/largely crystalline HfO₂ with an oxide layer of 75% Ac and 25% Sr", "family": "dipole layers between amorphous silica and largely crystalline hafnia", "design": {"dopant": "Ac", "codopant": "Sr", "share": 25}, "added_cations_1e14_per_cm2": {"Ac": 5.44, "Sr": 1.81}, "method": "Learned potentials made this structure. NEP89 quenched the two films, and PET-MAD relaxed them, and then, with every mass set to 25 u, melted the middle of the stack at 5000 K, held it at 3200 K for 4.5 ps, cooled it to 1400 K in 9 ps and then to 100 K, and relaxed it. r²SCAN at 500 eV (PAW, Γ point, dipole correction) then relaxed it for up to 12 steps, towards 0.12 eV/Å. Atoms tagged 0 stayed where the potentials put them, and those tagged 2 moved as one body. The undoped stacks' and crystalline oxides' values were calculated beforehand in the DFT code, with the same PAW files. A threshold shift is the vacuum step of a blank, which is the same stack with a layer of HfO₂, less this stack's.", "check_against_measurements": "This method missed its check: for six elements, differences between mean shifts were 0.32 V off, where 0.25 was allowed and predicting no change gives 0.44. That supports a large change's direction, and not its size. The other quantities are unchecked. No measured shift was compared for Ac. Measured with Sr alone, in other stacks: the most negative of five caps of unknown dose (Kirsch et al., Applied Physics Letters, 2008), whose shifts were 0.25 to 0.6 V in size (Sivasubramani et al., VLSI Symposium 2007).", "limits": "There is no silicon channel, gate metal or fixed charge, and the layer was put at the interface by hand. The potentials have no explicit long-range electrostatics. PET-MAD's energies favour large dipoles more than r²SCAN's do, so it probably exaggerates differences between layers. The slab's free faces can set its gap. The melt's height is fixed by an assumed volume for each oxide, which the added thickness mostly repeats.", "note": "This is one small glass. Its step scatters from glass to glass by 0.6 to 1.2 V, depending on the layer, so only the mean of many is a prediction. A state's shares are as the DFT code divides it among the atoms, and another division would give other shares.", "zero_of_the_shifts": "The blank only adds HfO₂ to HfO₂, which should shift nothing, yet its vacuum step lies 0.26 ± 0.05 V from that of the stack with no layer, for an unknown cause. So the zero of these shifts is unsure by about that much, and those from the blank were mostly more negative than the measured ones.", "threshold_shift_of_all_cells_V": {"mean": -0.721, "standard_error": 0.079, "cells": 128, "mean_from_the_stack_with_no_layer": -0.456}, "r2SCAN": {"vacuum_step_hafnia_less_silica_eV": -0.16, "slab_gap_eV": 3.873, "highest_filled_state_shares": {"O": 0.95, "Si": 0.0, "Hf": 0.04, "Ac": 0.0, "Sr": 0.0}, "lowest_empty_state_shares": {"O": 0.51, "Si": 0.02, "Hf": 0.24, "Ac": 0.14, "Sr": 0.08}, "threshold_shift_V": -1.662, "largest_force_left_eV_per_angstrom": 0.113, "dopants": {"Ac": {"effective_coordination_number": 6.0, "oxygen_bond_angstrom": 2.529, "share_of_its_oxygens_on_Si": 0.39, "share_of_its_oxygens_on_Hf": 0.71}, "Sr": {"effective_coordination_number": 5.48, "oxygen_bond_angstrom": 2.54, "share_of_its_oxygens_on_Si": 0.2, "share_of_its_oxygens_on_Hf": 0.8}}, "Si_O_Si_bridges": 42, "oxygens_on_one_Si": 12, "O_O_bonds": 0}, "structure_from_the_learned_potentials": {"cell_angstrom": [10.5, 10.5, 30.0], "elements": "O O Si O O O O O O Si Si Si Si O O Si O Si O O O Si Si O O Si O O Si O O O O Si O Si Si O O Si O O O O O O O O Si O O O Si O O O O Si Si Si Si O Si Si O O O O O Si O O Hf O O Hf O Hf Hf O O O Hf Hf O O Hf O Hf O Hf O O O Hf O Hf O O O O O Hf O O O O O O O O O O O O O O O O Hf O O Hf Hf O O O Hf O O Hf Hf O O O Hf O O Hf Hf O Hf Hf Hf Ac O O O O O Ac Ac Sr Sr O Ac Ac O O O O Ac O", "tags": "1100100101001000111011101110101010011110011010010110010101100001001110102121212121212111222222121111122122221112111121111112112222112222122121221111111111111111111", "positions_angstrom": [[5.35, 6.31, 15.196], [3.528, 6.1, 10.82], [0.344, 5.976, 6.356], [9.718, 9.804, 5.544], [2.104, 4.345, 12.021], [4.152, 6.838, 8.042], [7.251, 0.693, 5.428], [4.505, 4.839, 12.999], [0.529, 8.757, 7.663], [7.238, 0.144, 11.525], [0.458, 9.596, 9.035], [3.5, 6.407, 6.615], [4.508, 8.598, 17.614], [6.832, 5.11, 6.906], [0.654, 3.058, 8.087], [5.507, 4.121, 6.774], [6.968, 10.408, 9.938], [9.118, 8.313, 11.182], [8.206, 5.669, 9.269], [6.113, 8.684, 8.048], [0.186, 2.86, 12.836], [5.582, 3.78, 9.833], [7.66, 5.584, 10.75], [4.323, 5.068, 6.159], [8.16, 7.238, 14.996], [1.335, 8.922, 11.913], [4.267, 3.51, 10.744], [5.189, 3.599, 8.282], [0.414, 2.099, 9.341], [5.562, 2.706, 5.902], [8.347, 4.305, 11.538], [8.28, 10.356, 7.632], [5.997, 0.094, 12.516], [6.818, 10.139, 8.315], [4.544, 0.043, 5.512], [1.574, 2.752, 12.026], [3.652, 4.732, 11.635], [4.304, 8.517, 10.039], [9.541, 8.971, 9.756], [5.759, 1.071, 6.065], [3.595, 9.379, 7.663], [5.277, 7.48, 12.235], [10.022, 1.624, 17.091], [9.48, 6.137, 7.285], [1.499, 2.301, 10.484], [8.721, 3.647, 7.636], [3.735, 7.748, 5.653], [1.441, 9.437, 10.351], [0.486, 8.895, 6.029], [9.455, 2.371, 9.975], [8.128, 7.006, 11.369], [1.92, 6.02, 6.833], [4.563, 8.34, 8.467], [6.821, 2.77, 10.095], [1.916, 9.595, 5.584], [6.097, 5.222, 10.481], [0.292, 7.362, 5.459], [4.0, 7.577, 11.323], [4.558, 5.031, 14.622], [8.717, 0.44, 6.16], [3.476, 9.358, 6.034], [0.119, 4.393, 5.877], [10.071, 3.192, 6.871], [8.229, 2.781, 10.911], [9.642, 1.796, 6.159], [0.574, 0.648, 8.659], [2.707, 8.114, 12.18], [1.155, 9.929, 13.18], [3.085, 8.577, 16.835], [8.234, 5.179, 7.773], [8.275, 9.445, 12.04], [5.866, 0.78, 7.662], [6.655, 5.854, 23.045], [8.785, 5.435, 18.606], [4.906, 6.967, 22.754], [9.644, 3.742, 17.371], [6.653, 4.48, 24.517], [5.074, 4.441, 20.4], [1.407, 3.19, 24.145], [8.358, 0.03, 18.77], [3.157, 4.481, 24.516], [5.537, 4.55, 18.323], [8.406, 8.44, 24.141], [5.811, 2.958, 17.036], [1.408, 9.695, 22.558], [6.353, 1.585, 18.507], [8.185, 1.493, 20.2], [3.121, 0.444, 20.891], [3.154, 5.854, 23.042], [3.155, 9.73, 24.517], [10.156, 0.607, 23.041], [10.156, 4.483, 24.518], [3.156, 2.04, 24.572], [6.656, 7.29, 24.57], [1.292, 10.346, 20.434], [1.407, 4.444, 22.561], [1.808, 2.166, 17.045], [10.104, 5.602, 20.917], [6.086, 1.197, 15.933], [2.115, 0.854, 15.511], [6.672, 5.73, 20.826], [8.404, 4.445, 22.562], [8.406, 3.19, 24.145], [0.644, 8.949, 19.283], [10.156, 2.042, 24.569], [3.155, 7.289, 24.567], [4.906, 1.718, 22.754], [10.156, 7.293, 24.569], [3.02, 5.041, 15.15], [10.237, 5.784, 16.428], [9.269, 3.036, 19.366], [8.404, 9.694, 22.557], [10.127, 0.822, 20.889], [1.406, 0.875, 18.647], [8.457, 10.113, 16.078], [9.328, 8.08, 17.685], [8.405, 6.969, 22.753], [4.172, 2.694, 20.026], [3.289, 5.304, 20.457], [6.9, 10.464, 17.229], [4.742, 9.943, 18.536], [6.59, 0.482, 20.938], [9.848, 7.713, 15.79], [6.655, 0.604, 23.044], [1.175, 3.976, 18.167], [0.524, 3.26, 15.683], [10.155, 9.733, 24.51], [1.407, 8.44, 24.141], [4.905, 9.692, 22.56], [1.407, 1.721, 22.754], [10.08, 10.164, 17.782], [8.333, 4.649, 20.446], [4.907, 4.442, 22.559], [6.656, 2.04, 24.57], [6.656, 9.731, 24.516], [4.906, 8.438, 24.143], [1.127, 7.494, 14.739], [8.405, 1.721, 22.753], [3.155, 0.604, 23.045], [2.259, 9.236, 15.068], [1.405, 6.97, 22.752], [4.913, 0.871, 19.989], [10.155, 5.855, 23.045], [4.907, 3.189, 24.143], [6.967, 6.347, 17.197], [5.306, 3.69, 15.158], [4.784, 7.176, 18.272], [4.074, 9.59, 14.399], [2.667, 1.927, 12.796], [5.904, 8.777, 16.659], [4.5, 1.397, 14.01], [0.873, 5.103, 14.209], [3.321, 5.327, 17.608], [1.738, 3.287, 20.494], [0.404, 9.55, 16.048], [10.177, 1.116, 14.497], [6.246, 8.434, 14.01], [8.063, 1.536, 11.954], [3.696, 2.743, 17.143], [10.5, 7.932, 11.954], [6.986, 3.123, 20.611], [0.345, 6.604, 18.98], [7.732, 3.744, 16.72]]}, "structure_after_r2SCAN": {"cell_angstrom": [10.5, 10.5, 30.0], "elements": "O O Si O O O O O O Si Si Si Si O O Si O Si O O O Si Si O O Si O O Si O O O O Si O Si Si O O Si O O O O O O O O Si O O O Si O O O O Si Si Si Si O Si Si O O O O O Si O O Hf O O Hf O Hf Hf O O O Hf Hf O O Hf O Hf O Hf O O O Hf O Hf O O O O O Hf O O O O O O O O O O O O O O O O Hf O O Hf Hf O O O Hf O O Hf Hf O O O Hf O O Hf Hf O Hf Hf Hf Ac O O O O O Ac Ac Sr Sr O Ac Ac O O O O Ac O", "tags": "1100100101001000111011101110101010011110011010010110010101100001001110102121212121212111222222121111122122221112111121111112112222112222122121221111111111111111111", "positions_angstrom": [[5.482, 6.165, 15.127], [3.538, 6.006, 10.801], [0.344, 5.976, 6.356], [9.718, 9.804, 5.544], [2.107, 4.268, 12.015], [4.152, 6.838, 8.042], [7.251, 0.693, 5.428], [4.536, 4.685, 12.981], [0.529, 8.757, 7.663], [7.247, 0.101, 11.524], [0.458, 9.596, 9.035], [3.5, 6.407, 6.615], [4.621, 8.42, 17.594], [6.832, 5.11, 6.906], [0.654, 3.058, 8.087], [5.507, 4.121, 6.774], [6.97, 10.385, 9.93], [9.133, 8.278, 11.156], [8.221, 5.65, 9.266], [6.113, 8.684, 8.048], [0.094, 2.836, 12.789], [5.585, 3.74, 9.834], [7.651, 5.559, 10.744], [4.323, 5.068, 6.159], [8.283, 7.159, 14.929], [1.356, 8.847, 11.895], [4.268, 3.437, 10.72], [5.189, 3.599, 8.282], [0.414, 2.093, 9.344], [5.562, 2.706, 5.902], [8.328, 4.272, 11.518], [8.28, 10.356, 7.632], [6.014, 0.03, 12.514], [6.818, 10.139, 8.315], [4.544, 0.043, 5.512], [1.516, 2.699, 12.047], [3.653, 4.642, 11.633], [4.299, 8.471, 10.034], [9.542, 8.956, 9.728], [5.759, 1.071, 6.065], [3.595, 9.379, 7.663], [5.312, 7.366, 12.183], [10.144, 1.474, 17.151], [9.48, 6.137, 7.285], [1.486, 2.25, 10.5], [8.721, 3.647, 7.636], [3.735, 7.748, 5.653], [1.443, 9.419, 10.342], [0.486, 8.895, 6.029], [9.441, 2.355, 9.935], [8.128, 6.985, 11.34], [1.92, 6.02, 6.833], [4.563, 8.34, 8.467], [6.824, 2.731, 10.071], [1.916, 9.595, 5.584], [6.098, 5.187, 10.445], [0.292, 7.362, 5.459], [4.023, 7.486, 11.3], [4.64, 4.9, 14.606], [8.717, 0.44, 6.16], [3.476, 9.358, 6.034], [0.119, 4.393, 5.877], [10.071, 3.192, 6.871], [8.227, 2.748, 10.901], [9.642, 1.796, 6.159], [0.574, 0.648, 8.659], [2.717, 8.02, 12.126], [1.182, 9.8, 13.192], [3.188, 8.432, 16.843], [8.234, 5.179, 7.773], [8.316, 9.422, 12.014], [5.866, 0.78, 7.662], [6.731, 5.602, 23.058], [8.833, 5.215, 18.626], [4.982, 6.716, 22.766], [9.711, 3.558, 17.395], [6.73, 4.23, 24.53], [5.152, 4.228, 20.407], [1.484, 2.939, 24.158], [8.408, -0.158, 18.784], [3.233, 4.23, 24.528], [5.614, 4.36, 18.34], [8.482, 8.189, 24.153], [5.887, 2.787, 17.029], [1.485, 9.444, 22.571], [6.425, 1.426, 18.525], [8.256, 1.276, 20.226], [3.232, 0.176, 20.905], [3.231, 5.602, 23.055], [3.232, 9.48, 24.53], [10.232, 0.356, 23.054], [10.232, 4.232, 24.53], [3.232, 1.789, 24.584], [6.732, 7.039, 24.582], [1.382, 10.156, 20.424], [1.484, 4.194, 22.574], [1.884, 2.009, 17.083], [10.184, 5.349, 20.936], [6.081, 1.022, 15.957], [2.187, 0.688, 15.559], [6.748, 5.506, 20.865], [8.48, 4.194, 22.575], [8.482, 2.938, 24.157], [0.735, 8.789, 19.246], [10.232, 1.791, 24.582], [3.231, 7.038, 24.58], [4.982, 1.467, 22.767], [10.232, 7.042, 24.581], [3.119, 4.941, 15.171], [10.269, 5.631, 16.443], [9.324, 2.816, 19.386], [8.48, 9.444, 22.57], [10.199, 0.602, 20.904], [1.515, 0.746, 18.704], [8.532, 10.095, 16.089], [9.348, 7.934, 17.667], [8.482, 6.718, 22.766], [4.216, 2.488, 20.058], [3.373, 5.107, 20.514], [6.952, 10.31, 17.235], [4.879, 9.754, 18.53], [6.656, 0.266, 20.95], [9.938, 7.562, 15.792], [6.732, 0.353, 23.057], [1.24, 3.843, 18.189], [0.626, 3.091, 15.706], [10.231, 9.482, 24.523], [1.483, 8.189, 24.154], [4.982, 9.44, 22.572], [1.484, 1.47, 22.767], [10.132, 10.0, 17.793], [8.4, 4.425, 20.458], [4.983, 4.192, 22.572], [6.733, 1.789, 24.583], [6.733, 9.48, 24.528], [4.982, 8.187, 24.156], [1.221, 7.354, 14.749], [8.482, 1.47, 22.766], [3.232, 0.353, 23.058], [2.33, 9.085, 15.1], [1.482, 6.719, 22.765], [4.993, 0.682, 19.995], [10.231, 5.604, 23.058], [4.983, 2.938, 24.156], [7.075, 6.176, 17.156], [5.382, 3.552, 15.151], [4.889, 6.993, 18.249], [4.107, 9.447, 14.38], [2.528, 1.85, 12.897], [5.999, 8.604, 16.629], [4.463, 1.304, 14.034], [0.929, 4.976, 14.242], [3.409, 5.148, 17.62], [1.768, 3.118, 20.48], [0.464, 9.392, 16.073], [10.283, 1.0, 14.519], [6.296, 8.33, 13.993], [8.065, 1.495, 11.921], [3.766, 2.605, 17.134], [10.517, 7.864, 11.892], [7.039, 2.903, 20.644], [0.386, 6.423, 18.988], [7.816, 3.549, 16.705]]}, "run_times": ["melt and quench of 2 cells with the learned potential PET-MAD, 64 runs (163 atoms): 2,123 to 6,211 s each on 4 vCPUs (AMD EPYC, Intel Xeon).", "r²SCAN relaxation, 128 runs (163 atoms): 343 to 2,501 s each on 16 vCPUs (AMD EPYC, Intel Xeon).", "HSE06 single point, 4 runs (163 atoms): 776 to 2,224 s each on 16 vCPUs (AMD EPYC, Intel Xeon)."]}